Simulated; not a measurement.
{"formula": "CaHfGeO5", "space_group": "C2/c", "property": "lattice thermal conductivity", "of": {"temperature_K": 300}, "method": {"name": "harmonic phonons by finite displacements in r²SCAN", "program": "Our DFT code for the forces and phonopy 4.13 for the interpolation, with our own scripts for the force constants and sums", "known_error": "In our tests of r²SCAN, 11 of 136 crystals with a measured structure had an imaginary mode, and in 7 crystals whose lowest mode was at 20i to 73i cm⁻¹, VASP's lay within 9 cm⁻¹ of it."}, "notes": ["Wavevectors q are in the reciprocal axes of the conventional cell. After ≡ comes the shortest equivalent one.", "The values leave out spin–orbit coupling.", "The remaining notes are on the crystal's structure and ground state.", "The gap in r²SCAN is typically 20 to 30% too narrow, by our tests."], "structure": {"cell": {"a": 6.829, "b": 9.104, "c": 7.44, "beta": 113.41}, "sites": [["Ca", "4e", 0, 0.3295, 0.25], ["Hf", "4a", 0, 0, 0], ["Ge", "4e", 0, 0.6788, 0.25], ["O", "4e", 0, 0.0838, 0.25], ["O", "8f", 0.1112, 0.2104, 0.6212], ["O", "8f", 0.1796, 0.4425, 0.9179]], "relaxed_in": "r²SCAN", "starting_structure": "a calculated one from the Alexandria database"}, "values": {"conductivity_W_per_m_K": null}, "ground_state": {"method": "r²SCAN", "program": "our DFT code", "energy_above_hull_meV_per_atom": 0, "magnetic_order": "none"}, "notes_on_the_results": {"notes": ["No conductivity was calculated, since the Boltzmann equation needs every phonon to be real.", "There are imaginary modes at 3 of the 6 wavevectors that were calculated. The lowest calculated mode is 38i cm⁻¹ at the zone-boundary point q = (1, 0, 0) ≡ (0, 1, 0). It has 65% of its kinetic energy on Ca, 19% on Hf and 15% on O. Ca moves furthest. So the crystal would distort at 0 K, unless zero-point motion prevents it. Heat can make such a structure stable, which harmonic phonons can't show."]}, "run_times": {"this_property": ["Our DFT code, r²SCAN single point, 31 runs (16 atoms, 4×4×4 k-mesh): 18 to 29 s each on 4 vCPUs (AMD EPYC), summing to 13 min.", "Our DFT code, r²SCAN single point, 92 runs (32 atoms, 32 k-points): 13 to 21 s each on 16 vCPUs (AMD EPYC), summing to 26 min.", "Our DFT code, r²SCAN DFPT permittivity and Born charges with their ground state (16 atoms, 45 k-points, further k-points of its own for the field's response): 19 s on 16 vCPUs (AMD EPYC).", "phonopy, phonon spectrum and thermal properties from given force constants (16 atoms): 7 s on 4 vCPUs (AMD EPYC).", "phonopy, phonon density of states from given force constants (16 atoms): 4 s on 4 vCPUs (AMD EPYC).", "Together these used 7.8 vCPU-hours."]}}